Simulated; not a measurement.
{"formula": "K2SbCl3F2", "space_group": "P2_12_12_1", "property": "Bader charges", "method": {"name": "r²SCAN, with Bader's analysis of the density", "program": "our DFT code", "known_error": "In our tests on over 100 crystals, our DFT code's and VASP's mean charges of an element differed by 0.01 e in the median, and by about 0.3 e at most, in perchlorates, where our DFT code's match a calculation with all the electrons."}, "notes": ["A Bader charge is not an oxidation state: in a salt it's usually smaller, and in an alloy it also counts how the atoms share the space.", "Our own script averages the atoms' charges, and gives any maximum of the density on a bond between two like atoms of a non-metal or metalloid to those atoms.", "The values leave out spin–orbit coupling.", "The remaining notes are on the crystal's structure and ground state.", "The gap of a halide in r²SCAN is typically 25 to 35% too narrow, by our tests.", "With spin–orbit coupling a gap in r²SCAN is usually too narrow, so it needn't be nearer the real one than the gap without."], "caution": "The crystal's structure or ground state is in some doubt; see the notes after the results.", "values": {"mean_charges_e": {"K": 0.88, "Sb": 1.97, "Cl": -0.73, "F": -0.78}, "mean_basin_volumes_Å3": {"K": 20.7, "Sb": 19.4, "Cl": 34.0, "F": 15.9}}, "structure": {"cell": {"a": 7.724, "b": 8.11, "c": 12.778}, "sites": [["K", "4a", 0.0129, 0.1485, 0.3484], ["K", "4a", 0.0435, 0.0293, 0.7082], ["Sb", "4a", 0.1137, 0.1158, 0.0247], ["Cl", "4a", 0.0791, 0.8318, 0.9227], ["Cl", "4a", 0.2342, 0.3325, 0.1546], ["Cl", "4a", 0.2482, 0.2839, 0.8474], ["F", "4a", 0.1103, 0.9714, 0.1531], ["F", "4a", 0.1424, 0.9543, 0.5183]], "relaxed_in": "r²SCAN", "starting_structure": "a measured one from the Crystallography Open Database"}, "ground_state": {"method": "r²SCAN", "program": "our DFT code", "energy_above_hull_meV_per_atom": 0, "magnetic_order": "none"}, "notes_on_the_results": {"notes": ["The basins leave out 3% of the cell, where the density is under 0.001 electrons per bohr³.", "The remaining notes are on the crystal's structure and ground state.", "The ground state's band edges weren't searched for again with spin–orbit coupling, so its gap with that may be too wide."]}, "run_times": {"this_property": ["Our DFT code, r²SCAN single point with Bader charges (32 atoms, 75 k-points): 33 s on 16 vCPUs (AMD EPYC)."]}}